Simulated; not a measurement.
{"formula": "AgSnSbS4", "space_group": "Imma", "property": "electronic permittivity and Born charges", "method": {"name": "HSE06 perturbation theory, with the ions held, on the structure from r²SCAN", "program": "dft", "known_error": "In our tests of HSE06 on 19 crystals without moments, the electronic permittivity was typically 2% from the measured one, and at worst 35% too low."}, "notes": ["The indices and the reflectance, at normal incidence, hold well below the gap and above the vibrations, and the polarisability is by Clausius and Mossotti's relation. A single permittivity is a mean over directions, and the single index and the reflectance follow from the mean electronic permittivity. The principal indices are listed lowest first, and the birefringence is their spread.", "Tensors have x along a and y in the plane of a and b, and a Born tensor is that of the atom at its site's listed position, with a row for each direction of the field. An element's sites are numbered in the structure's order.", "The structure's stability wasn't tested in HSE06.", "The values leave out spin–orbit coupling.", "The remaining notes are on the crystal's structure and ground state.", "r²SCAN puts Cu's and Ag's filled d levels too high, so such a compound's gap is typically 0.6 to 1.1 eV too narrow, and can close."], "caution": "Some of these results are doubtful; see the notes after them.", "values": {"electronic_permittivity": 8.52, "refractive_index": 2.92, "principal_refractive_indices": [2.827, 2.939, 2.987], "birefringence": 0.16, "reflectance_below_the_gap": 0.24, "electronic_polarisability_Å3_per_formula_unit": 28.6, "electronic_permittivity_tensor": [[7.99, 0, 0], [0, 8.92, 0], [0, 0, 8.64]], "born_charges_e": [{"site": "Ag", "mean": 1.19, "tensor": [[1.19, 0, 0], [0, 1.14, 0], [0, 0, 1.23]]}, {"site": "Sn", "mean": 4.29, "tensor": [[5.21, 0, 1.94], [0, 3.3, 0], [2.08, 0, 4.36]]}, {"site": "Sb", "mean": 4.96, "tensor": [[3.28, 0, 0], [0, 6.9, 2.38], [0, 2.12, 4.69]]}, {"site": "S1", "mean": -2.53, "tensor": [[-2.38, 0, 0], [0, -1.99, -0.69], [0, -0.28, -3.2]]}, {"site": "S2", "mean": -2.69, "tensor": [[-2.46, 0, -0.5], [0, -3.68, 0], [-0.91, 0, -1.93]]}]}, "structure": {"cell": {"a": 7.741, "b": 7.839, "c": 11.047}, "sites": [["Ag", "4e", 0, 0.25, 0.6237], ["Sn", "4c", 0.25, 0.25, 0.25], ["Sb", "4a", 0, 0, 0], ["S", "8h", 0, 0.0237, 0.2504], ["S", "8i", 0.2458, 0.25, 0.0198]], "relaxed_in": "r²SCAN", "starting_structure": "a calculated one from the Alexandria database"}, "ground_state": {"method": "r²SCAN", "program": "dft", "energy_above_hull_meV_per_atom": 45, "magnetic_order": "none"}, "notes_on_the_results": {"notes": ["Where the gap without exact exchange is narrow or closed, as it is here, HSE06's electronic permittivity can be far off."]}, "run_times": {"this_property": ["HSE06 single point (14 atoms, 3×3×3 k-mesh): 19 s on 16 vCPUs (Intel Xeon).", "HSE06 DFPT permittivity and Born charges with their ground state (14 atoms, 3×3×3 k-mesh, 6×6×6 k-mesh for the field's response in a reduced basis, 2×2×2 k-mesh for the exact exchange in that response): 22 min on 32 vCPUs (Intel Xeon).", "Together these used 12 vCPU-hours."]}}